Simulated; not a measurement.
{"formula": "(NH4)2B12H12", "space_group": "Fm-3", "property": "relaxed structure and formation energy", "method": {"name": "r²SCAN+rVV10", "program": "dft", "known_error": "On molecular and organic crystals with hydrogen in our tests, none with a Hubbard U, it put 14 formation energies 0.1 eV per atom below their measured enthalpies, and made volumes 5% too small, on average. Its competing phases and elements may have used any of our builds. Put on one zero, their energies agreed within 0.13 meV per atom in nine of ten, but about one magnetic run in fifty ended in another state."}, "notes": ["The hull is built from a list of measured and predicted phases of these elements, in the same method. Most of those were relaxed by a learned potential and then loosely by DFT, which in a few left the potential's cell as it was.", "The formation energy leaves out zero-point energy, which matters with so much hydrogen, and in our tests those of compounds rich in N–H bonds lay 0.06 to 0.19 eV per atom below their measured enthalpies.", "The cohesive energy is relative to free atoms, and not to free molecules.", "A label such as H1 counts that element's sites, in the structure's order.", "Our list of phases has no other structure of this formula, so none was compared.", "In a crystal of molecules, the gap in r²SCAN+rVV10 was typically 35 to 45% narrower than by G₀W₀ in our tests."], "values": {"formation_energy_eV_per_atom": -0.274, "energy_above_hull_meV_per_atom": 0, "cohesive_energy_eV_per_atom": 4.15, "band_gap_eV": 6.16, "gap_is_direct": false, "least_direct_gap_eV": 6.29, "density_g_per_cm3": 0.95, "volume_Å3_per_atom": 9.12, "magnetic_order": "none", "dimensions_of_bonding": 0, "is_polar": false, "nearest_neighbours_Å": {"N–H": 1.02, "H–B": 1.2}, "neighbours": {"N": "4 H at 1.02 Å", "H1": "1 N at 1.02 Å", "H2": "1 B at 1.20 Å", "B": "1 H at 1.20 Å and 5 B (1 at 1.77 and 4 at 1.78 Å)"}, "lowest_mixture_of_other_formulas": [{"formula": "B10H14", "space_group": "P2/c", "share_of_atoms": 0.706, "formation_energy_eV_per_atom": -0.088, "structure_is_from": "the Materials Project"}, {"formula": "H2", "space_group": "I4/mmm", "share_of_atoms": 0.176, "formation_energy_eV_per_atom": -0.004, "structure_is_from": "the Materials Project"}, {"formula": "BN", "space_group": "P6_3/mmc", "share_of_atoms": 0.118, "formation_energy_eV_per_atom": -1.409, "structure_is_from": "the Materials Project"}], "energy_above_that_mixture_meV_per_atom": -45}, "measured": ["Measured at an unlisted temperature: a = 10.878 Å (Tiritiris and Schleid, Zeitschrift für anorganische und allgemeine Chemie 629, 1390, 2003; COD 1533618). The relaxed volume is 3.7% smaller. In the measured cell, the relaxed fractional coordinates put every atom but H within 0.02 Å of its measured place, and every H within 0.19 Å. A measured place of H is often rough, above all where it was found with X-rays, which hardly see H and put it too near the atom that it is bonded to.", "Measured: volume 9.46 Å³/atom (diffraction)."], "structure": {"cell": {"a": 10.742}, "sites": [["N", "8c", 0.25, 0.25, 0.25], ["H", "32f", 0.1949, 0.1949, 0.1949], ["H", "48h", 0, 0.1395, 0.2297], ["B", "48h", 0, 0.0823, 0.1341]], "relaxed_in": "r²SCAN+rVV10", "before_relaxation": {"source": "a measured one from the Crystallography Open Database", "space_group": "Fm-3", "cell": {"a": 10.878}, "sites": [["N", "8c", 0.25, 0.25, 0.25], ["H", "32f", 0.205, 0.205, 0.205], ["H", "48h", 0, 0.1364, 0.2232], ["B", "48h", 0, 0.0819, 0.1329]]}}, "notes_on_the_results": {"notes": ["DFT reaches this structure both by itself and after a learned potential has taken the relaxation's first steps. No distortion of lower symmetry was looked for, except any that an order of spins or orbitals brings, so the crystal may be unstable against one.", "The strongest bonds, judged by their lengths, form separate B₁₂H₁₂ and NH₄ groups, and the shortest contact between those is H–H at 2.21 Å. Between atoms other than H it is N–B at 3.47 Å.", "The formation energy is relative to N₂ molecules, H₂ molecules and α-rhombohedral B.", "The relaxed crystal is itself among the listed phases, one from the Materials Project, and the Materials Project or the COD lists a sample in its space group.", "No moments survive from a start with parallel spins.", "The band gap is indirect, from X to Γ. The least direct gap lies at Γ."]}, "run_times": {"relaxation_and_ground_state": ["The learned potential PET-MAD, first guess at the structure, which DFT may not use (34 atoms): 15 s on 4 vCPUs (AMD EPYC).", "r²SCAN+rVV10 single point, 2 runs (34 atoms, 3×3×3 k-mesh, spin-polarised): 9 to 10 s each on 4 vCPUs (AMD EPYC).", "r²SCAN+rVV10 relaxation, 4 runs (34 atoms): from 7 s (3×3×3 k-mesh, 6 steps) to 9 s (3×3×3 k-mesh, 7 steps) on 16 vCPUs (AMD EPYC), summing to 32 s.", "r²SCAN+rVV10 single point with band energies (34 atoms, 3×3×3 k-mesh, bands at 19 k-points): 5 s on 16 vCPUs (AMD EPYC).", "r²SCAN+rVV10 single point with band energies (34 atoms, 3×3×3 k-mesh, bands at 6 k-points): 10 s on 4 vCPUs (AMD EPYC).", "Together these used 13 vCPU-minutes."]}}